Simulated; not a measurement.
{"formula": "Ba2Pt4BiSb3", "space_group": "P-4m2", "property": "Mössbauer parameters", "of": {"nucleus": "121Sb"}, "method": {"name": "r²SCAN+rVV10", "program": "dft", "known_error": "In our tests its isomer shifts missed 16 measured ones by 0.5 mm/s on average, and its quadrupole couplings missed 83 measured ones of various elements, three of them Sb's, by 10% in the median."}, "notes": ["The parameters are for atoms at rest. Velocities are for the γ ray of 37.13 keV. The coupling is eQVzz, for the ground level's tabulated quadrupole moment Q of −543 mb (Stone, IAEA, INDC(NDS)-0833, 2021). A site's number counts its element's sites in the structure's order.", "The isomer shift is against InSb, from the density at the nucleus by a straight line that is fitted to the measured shifts of 16 sites. In our tests that line put InSb itself at +0.47 mm/s, and not at zero. How well it ranks similar crystals hasn't been tested.", "Spin–orbit coupling is left out, which can move the gradients at and beside Pt, Bi and Sb. In our tests it moved some heavy elements' by next to nothing, and Bi's in Bi₂Se₃ by over half."], "structure": {"cell": {"a": 4.796, "c": 10.621}, "sites": [["Ba", "2g", 0, 0.5, 0.242], ["Pt", "1a", 0, 0, 0], ["Pt", "1b", 0.5, 0.5, 0], ["Pt", "2g", 0, 0.5, 0.6284], ["Bi", "1c", 0.5, 0.5, 0.5], ["Sb", "1d", 0, 0, 0.5], ["Sb", "2g", 0, 0.5, 0.8794]], "relaxed_in": "r²SCAN+rVV10", "starting_structure": "a calculated one from the Alexandria database"}, "values": {"sites": {"Sb1": {"isomer_shift_mm_per_s": -0.27, "quadrupole_coupling_mm_per_s": 5.53, "Vzz_1e21_V_per_m2": -12.6, "asymmetry": 0, "Vzz_axis": "along c"}, "Sb2": {"isomer_shift_mm_per_s": 1.26, "quadrupole_coupling_mm_per_s": 0.46, "Vzz_1e21_V_per_m2": -1.05, "asymmetry": 0.24, "Vzz_axis": "at right angles to c"}}, "mean_isomer_shift_mm_per_s": 0.75}, "ground_state": {"method": "r²SCAN+rVV10", "program": "dft", "energy_above_hull_meV_per_atom": 14, "magnetic_order": "none"}, "notes_on_the_results": {"notes": ["By Löwdin's projections, Sb1's valence shell holds 1.64 s and 3.36 p electrons, of which the p orbital along the axis of Vzz holds 1.22 electrons, and the two across it 1.07 each on average; Sb2's valence shell holds 1.56 s and 3.41 p electrons, of which the p orbital along the axis of Vzz holds 1.15 electrons, and the two across it 1.13 each on average. These counts move charge from anions to cations, so they compare only between sites with like neighbours, and to about 0.03 electron. In our tests an imbalance of under 0.2 electron followed the gradient poorly. In a few test crystals an s electron was worth about −19 mm/s of shift, and a p electron +1."]}, "run_times": {"this_property": ["r²SCAN+rVV10 single point with electric field gradients, 2 runs (10 atoms): 18 s (768 k-points) and 26 s (1,620 k-points) on 16 vCPUs (AMD EPYC).", "r²SCAN+rVV10 single point (10 atoms, 384 k-points): 61 s on 4 vCPUs (AMD EPYC).", "Together these used 16 vCPU-minutes."]}}